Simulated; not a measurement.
{"formula": "Tl2UF7", "space_group": "C2/c", "property": "electric field gradients and quadrupole couplings", "method": {"name": "r²SCAN+U (U = 1 eV on uranium)", "program": "dft", "known_error": "In our tests on 74 crystals, none a known magnet or with a U, 83 quadrupole couplings lay typically 10% from the measured ones, but small ones can be far off, and in four salts with nearly degenerate d orbitals Fe's Mössbauer splittings were mostly 1.6 to 3 times too large."}, "notes": ["The gradients are for atoms at rest. Vzz is the tensor's principal value of largest size. A site's number counts its element's sites in the structure's order.", "Spin–orbit coupling is left out, which can move the gradients at and beside Tl and U. In our tests it moved some heavy elements' by next to nothing, and Bi's in Bi₂Se₃ by over half.", "We haven't compared a gradient at Tl with measurement, so the known error doesn't cover it.", "The gradients are those of the magnetic state, whose order, uneven filling of the orbitals or slight distortion can give a site a gradient or an asymmetry that the structure's symmetry forbids. Where it makes a site's atoms differ, the largest is given.", "The remaining notes are on the crystal's structure and ground state.", "The ground state's moments on uranium are the spins alone, without the orbital moments that spin–orbit coupling brings. The real moments on uranium, and their order, may be quite different, or they may vanish.", "In our tests on UO₂, CeO₂ and CeF₃, the gap in r²SCAN+U was about 1 to 3 eV too narrow (against the measured gaps in Chen and Kaltsoyannis, J. Phys. Chem. C 126, 11426, 2022; Lukens et al., Chemical Science, 2023; and Itoh et al., Journal of Luminescence, 2009).", "With spin–orbit coupling a gap in r²SCAN+U is usually too narrow, so it needn't be nearer the real one than the gap without.", "r²SCAN+U can choose the wrong magnetic order, or give one to a crystal that really has none."], "caution": "Some of these results are doubtful; see the notes after them.", "values": {"sites": {"Tl": {"Vzz_1e21_V_per_m2": 3.61, "asymmetry": 0.17}, "U": {"Vzz_1e21_V_per_m2": null}, "F1": {"Vzz_1e21_V_per_m2": 4.18, "asymmetry": 0.16, "Vzz_axis": "along b (towards a neighbouring U)"}, "F2": {"Vzz_1e21_V_per_m2": 4.68, "asymmetry": 0.2, "Vzz_axis": "towards a neighbouring U"}, "F3": {"Vzz_1e21_V_per_m2": 3.94, "asymmetry": 0.47, "Vzz_axis": "towards a neighbouring U"}, "F4": {"Vzz_1e21_V_per_m2": 4.78, "asymmetry": 0.23, "Vzz_axis": "towards a neighbouring U"}}}, "structure": {"cell": {"a": 14.136, "b": 7.324, "c": 8.923, "beta": 129.04}, "sites": [["Tl", "8f", 0.173, 0.062, 0.2647], ["U", "4e", 0, 0.5718, 0.25], ["F", "4e", 0, 0.8647, 0.25], ["F", "8f", 0.078, 0.3715, 0.0413], ["F", "8f", 0.113, 0.3224, 0.4044], ["F", "8f", 0.171, 0.3671, 0.8251]], "relaxed_in": "r²SCAN+U (U = 1 eV on uranium)", "starting_structure": "a calculated one from the Alexandria database"}, "ground_state": {"method": "r²SCAN+U", "program": "dft", "energy_above_hull_meV_per_atom": 0, "magnetic_order": "antiferromagnetic", "kind_of_order_is_decided_in_this_method": false}, "notes_on_the_results": {"notes": ["In 10²¹ V/m², Vzz comes out as +39.3 (asymmetry 0.81) at U. That isn't given as a value, since the f shell may be partly filled, and this calculation can't be relied on for which of its orbitals are filled.", "By Löwdin's projections, F1's p orbital along the axis of Vzz holds 1.78 electrons, and the two across it 1.86 each on average; F2's p orbital along the axis of Vzz holds 1.77 electrons, and the two across it 1.86 each on average; F4's p orbital along the axis of Vzz holds 1.77 electrons, and the two across it 1.85 each on average. These counts move charge from anions to cations, so they compare only between sites with like neighbours, and to about 0.03 electron. In our tests an imbalance of under 0.2 electron followed the gradient poorly.", "Where the asymmetry is near 1, Vzz's sign and axis say little.", "The remaining notes are on the crystal's structure and ground state.", "The crystal's relaxation moved far from the starting structure.", "The magnetic order is undecided, since the lowest states are too close to rank with confidence.", "The gap depends on the order: in r²SCAN+U and on the same k-points, another state, with a net moment of 1.0 μB per formula unit, has a gap that is 0.08 eV narrower.", "The electrons with a U may settle in several states, and this is the lowest that a search found in this cell."]}, "run_times": {"this_property": ["r²SCAN+U single point with electric field gradients (20 atoms, 5×5×5 k-mesh, spin-polarised): 63 s on 16 vCPUs (Intel Xeon).", "r²SCAN+U single point (20 atoms, 5×5×5 k-mesh, spin-polarised): 1.7 min on 16 vCPUs (Intel Xeon).", "Together these used 45 vCPU-minutes."]}}